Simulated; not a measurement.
{"formula": "RbPu2O7", "space_group": "Imma", "property": "effective masses", "method": {"name": "r²SCAN without spin–orbit coupling or phonons, as the bare bands' conductivity masses, averaged over each edge's carriers at 300 K", "program": "The DFT code and BoltzTraP2 26.3.1"}, "notes": ["A carrier's mass is the harmonic mean over directions.", "The distance to the next band is the least at one k-point, among the states within 0.1 eV of the edge.", "A density-of-states mass is that of one band with both spins which would hold as many carriers.", "The moments are held in their order, which a real crystal may have lost at 300 K. Another order, even of nearly the same energy, can halve or double a heavy mass.", "In reality an actinide's 5f bands are much changed by spin–orbit coupling and by correlation, which are left out, so the figures for any edge that is made of them are only a rough guide.", "Coordinates of k are in the reciprocal axes of the conventional cell.", "The remaining notes are on the crystal's structure and ground state.", "A partly filled 5f shell has several states in r²SCAN, and a calculation can end in one that is up to 0.1 eV per atom above the lowest, with another gap and another ranking of the magnetic orders. An order of the 5f electrons can distort a crystal far more here than it really does: in our tests it strained a cubic one by 3.5%.", "r²SCAN puts the filled 5f levels of plutonium too high and the empty ones too low, so the real gap may be much wider than r²SCAN's, as it was by 1.5 to 2 eV in our tests of three dioxides.", "The ground state's two gaps alone don't show whether spin–orbit coupling has inverted the bands.", "With spin–orbit coupling a gap in r²SCAN is usually too narrow, unless the bands are inverted, so it needn't be nearer the real one than the gap without.", "r²SCAN can choose the wrong magnetic order, or give one to a crystal that really has none."], "caution": "Some of these results are doubtful; see the notes after them.", "structure": {"cell": {"a": 6.228, "b": 8.331, "c": 13.085}, "sites": [["Rb", "4a", 0, 0, 0], ["Pu", "4e", 0, 0.25, 0.3365], ["Pu", "4e", 0, 0.25, 0.6563], ["O", "4e", 0, 0.25, 0.4997], ["O", "8h", 0, 0.0151, 0.3352], ["O", "8i", 0.2066, 0.25, 0.1549], ["O", "8i", 0.2105, 0.25, 0.8478]], "relaxed_in": "r²SCAN", "starting_structure": "a calculated one from the Alexandria database"}, "values": {"electron_mass_mₑ": 3.1, "electron_masses_by_direction_mₑ": {"along b": 1.3, "along c": 7.1, "along a": 18}, "electron_density_of_states_mass_mₑ": 4.0, "effective_density_of_conduction_states_at_300_K_per_cm3": 2e+20, "conduction_bottom_at": "zone-boundary point k = (0, 0, 1)", "distance_to_the_next_conduction_band_of_its_spin_eV": 0.23, "distance_to_the_conduction_bottom_of_the_other_spin_eV": 0.44, "hole_mass_mₑ": 4.0, "hole_masses_by_direction_mₑ": {"along b": 2.9, "along c": 3.4, "along a": 8.9}, "hole_density_of_states_mass_mₑ": 3.3, "effective_density_of_valence_states_at_300_K_per_cm3": 1.5e+20, "valence_top_at": "near k = (0.25, 0, 0)", "distance_to_the_next_valence_band_of_its_spin_eV": 0.25, "distance_to_the_valence_top_of_the_other_spin_eV": 0.34}, "ground_state": {"method": "r²SCAN", "program": "dft", "energy_above_hull_meV_per_atom": 118, "magnetic_order": "ferromagnetic", "kind_of_order_is_decided_in_this_method": false}, "notes_on_the_results": {"notes": ["HSE06 puts the valence top at Γ, so the holes' masses may differ from these.", "The gap of these bands, 0.51 eV, is well under HSE06's, 2.20, so their edges may be other states than the real ones, or have other shapes.", "The remaining notes are on the crystal's structure and ground state.", "The crystal's relaxation began in space group Cmmm with 10 atoms in the primitive cell, and didn't keep that symmetry.", "The ground state's moments on plutonium are the spins alone, without the orbital moments that spin–orbit coupling brings. The real moments on plutonium, and their order, may be quite different, or they may vanish.", "The magnetic order is undecided, since an order that lay near or below parallel spins in rougher runs has no final run on this structure."], "on_the_method": {"known_error": "We have no test on magnets or on bands as narrow as its electrons' and holes', whose masses depend strongly on the functional, and whose real carriers often hop as small polarons."}}, "run_times": {"this_property": ["r²SCAN single point with band energies, 6 runs (20 atoms, 120 k-points, spin-polarised): from 62 s (bands at 34 k-points) to 3.3 min (bands at 320 k-points) on 16 vCPUs, summing to 12 min.", "BoltzTraP2, band interpolation and Boltzmann transport (20 atoms, 8 bands, 461 irreducible k-points): 4 s on 4 vCPUs (Intel Xeon).", "Together these used 3.3 vCPU-hours."]}}